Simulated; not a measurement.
{"formula": "HfNi4Pd", "space_group": "F-43m", "property": "Bader charges", "method": {"name": "r²SCAN, with Bader's analysis of the density", "program": "our DFT code", "known_error": "In our tests on over 100 crystals, our DFT code's and VASP's mean charges of an element differed by 0.01 e in the median, and by about 0.3 e at most, in perchlorates, where our DFT code's match a calculation with all the electrons."}, "notes": ["A Bader charge is not an oxidation state: in a salt it's usually smaller, and in an alloy it also counts how the atoms share the space.", "Our own script averages the atoms' charges, and gives any maximum of the density on a bond between two like atoms of a non-metal or metalloid to those atoms.", "Electrons between the atoms, as in an electride, count as an atom's unless the density has a maximum there.", "The values leave out spin–orbit coupling."], "caution": "The crystal's structure or ground state is in some doubt; see the notes after the results.", "structure": {"cell": {"a": 6.709}, "sites": [["Hf", "4a", 0, 0, 0], ["Ni", "16e", 0.6243, 0.6243, 0.6243], ["Pd", "4c", 0.25, 0.25, 0.25]], "relaxed_in": "r²SCAN", "starting_structure": "a calculated one from the Open Quantum Materials Database"}, "values": {"mean_charges_e": {"Hf": 1.79, "Ni": -0.3, "Pd": -0.58}, "mean_basin_volumes_Å3": {"Hf": 12.4, "Ni": 11.6, "Pd": 16.6}}, "ground_state": {"method": "r²SCAN", "program": "our DFT code", "energy_above_hull_meV_per_atom": 0, "magnetic_order": "ferromagnetic"}, "notes_on_the_results": {"notes": ["The remaining notes are on the crystal's structure and ground state.", "DFT often gives a metal weak moments that the real one lacks, so this one's may not be real."]}, "run_times": {"this_property": ["Our DFT code, r²SCAN single point with Bader charges (6 atoms, 11×11×11 k-mesh, spin-polarised): 63 s on 4 vCPUs (AMD EPYC)."]}}